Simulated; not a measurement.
{"formula": "Nb5Si3N", "space_group": "P6_3/mcm", "property": "electric field gradients and quadrupole couplings", "method": {"name": "r²SCAN", "program": "dft", "known_error": "In our tests on 74 crystals, 83 quadrupole couplings of various elements lay typically 10% from the measured ones, and within 25% four times in five, though small ones can be far off."}, "notes": ["The gradients are for atoms at rest. Vzz is the tensor's principal value of largest size. A coupling is the size of eQVzz/h, for the isotope's tabulated quadrupole moment Q (Stone, IAEA, INDC(NDS)-0833, 2021). A site's number counts its element's sites in the structure's order."], "caution": "Some of these results are doubtful; see the notes after them.", "structure": {"cell": {"a": 7.499, "c": 5.374}, "sites": [["Nb", "4d", "1/3", "2/3", 0], ["Nb", "6g", 0.2327, 0, 0.25], ["Si", "6g", 0.5934, 0, 0.25], ["N", "2b", 0, 0, 0]], "relaxed_in": "r²SCAN", "starting_structure": "a calculated one from the Materials Project"}, "values": {"sites": {"Nb1": {"Vzz_1e21_V_per_m2": -5.35, "asymmetry": 0.0, "Vzz_axis": "along c (towards a neighbouring Nb)", "isotope": "93Nb", "quadrupole_coupling_size_MHz": 41.4, "highest_NQR_line_MHz": 6.9}, "Nb2": {"Vzz_1e21_V_per_m2": 6.39, "asymmetry": 0.18, "Vzz_axis": "along c", "isotope": "93Nb", "quadrupole_coupling_size_MHz": 49.4, "highest_NQR_line_MHz": 8.22}, "Si": {"Vzz_1e21_V_per_m2": 4.48, "asymmetry": 0.69}, "N": {"Vzz_1e21_V_per_m2": -0.74, "asymmetry": 0.0, "isotope": "14N", "quadrupole_coupling_size_MHz": 0.364, "highest_NQR_line_MHz": 0.273}}}, "ground_state": {"method": "r²SCAN", "program": "dft", "energy_above_hull_meV_per_atom": 3, "magnetic_order": "none"}, "notes_on_the_results": {"notes": ["By Löwdin's projections, Nb1's d orbitals hold 4.49 electrons, and dxy + dx²−y² − (dxz + dyz)/2 − dz² is −0.06, with z along the axis of Vzz; Nb2's d orbitals hold 4.22 electrons, and dxy + dx²−y² − (dxz + dyz)/2 − dz² is +0.20, with z along the axis of Vzz. These counts move charge from anions to cations, so they compare only between sites with like neighbours, and to about 0.03 electron. A positive imbalance makes Vzz more positive, but uneven p orbitals, which aren't counted, often outweigh it.", "At Si and N, a coarser mesh of k-points may change the gradient by up to a quarter, or by 0.04 × 10²¹ V/m² where it is small."]}, "run_times": {"this_property": ["r²SCAN single point with electric field gradients (18 atoms, 972 k-points): 10 s on 16 vCPUs (AMD EPYC).", "r²SCAN single point with electric field gradients (18 atoms, 441 k-points): 17 s on 4 vCPUs (AMD EPYC).", "r²SCAN single point (18 atoms, 441 k-points): 25 s on 4 vCPUs (AMD EPYC).", "Together these used 5.5 vCPU-minutes."]}}